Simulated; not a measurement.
{"formula": "Np3CmO8", "space_group": "P-1", "property": "orbital make-up of the electronic states", "method": {"name": "r²SCAN+U (U = 1 eV on Np), with Löwdin's projections of the states", "program": "dft", "known_error": "We haven't tested it with a U on an f shell, and without a U another choice of orbitals often changes a share by 10 to 60% of itself, and typically moves a centre by 0.1 eV, or by 0.3 for an early metal's d and 0.7 for a metal's p."}, "notes": ["The DFT code projects the states on free atoms' orbitals, made orthogonal by Löwdin's method, and our own script averages over energy, so counts and shares are approximate.", "A shell's centre is the mean energy of the middle 80% of its filled states, over all its element's atoms, and its marks are the means around their 10% and 90% points. Its count includes its share of the bonds, so a formally empty shell has one too.", "What a shell has below the lowest energy that is counted, as in the 2s bands of N, O and F, is left out, so its count can be short.", "Energies are from the valence-band top, and states are counted down to −12 eV. A shell may have gaps between its marks, so its centre is a mean and needn't be a level. Weight in a distant band can pull a mark far out, and the centre too.", "The U lowers the filled states of the shell that it acts on and raises the empty ones, so these figures depend on its size.", "In reality the 5f states of Np and Cm are much changed by spin–orbit coupling and by correlation, which are left out, so their figures are only a rough guide.", "The shares of the highest filled and the lowest empty state are means over any states that are degenerate with them. Those within 0.3 eV can differ, since a flatter band nearby can outweigh that state.", "The rest of the states lies in shells that aren't named, such as most elements' outer s, or in no orbital, as between the atoms. Most metals' empty p shells aren't projected on, so their neighbours' counts and shares take in part of that weight.", "The d shells of Np and Cm are wide enough to take in part of the neighbours' states, so their weight in the filled states can be too high.", "The remaining notes are on the crystal's structure and ground state.", "Nearly all the compounds of Cm from which the hull is built are copies of like elements' compounds, so a missing competing phase is likelier than usual.", "The ground state's moments on neptunium are the spins alone, without the orbital moments that spin–orbit coupling brings. The real moments on neptunium, and their order, may be quite different, or they may vanish.", "The ground state's two gaps alone don't show whether spin–orbit coupling has inverted the bands.", "With spin–orbit coupling a gap in r²SCAN+U is usually too narrow, unless the bands are inverted, so it needn't be nearer the real one than the gap without.", "r²SCAN+U can choose the wrong magnetic order, or give one to a crystal that really has none.", "With a U, an order of the f orbitals can distort a crystal far more than it really does."], "caution": "The crystal's structure or ground state is in some doubt; see the notes after the results.", "structure": {"cell": {"a": 3.864, "b": 6.771, "c": 12.53, "alpha": 100.96, "beta": 90.44, "gamma": 90.95}, "sites": [["Np", "1a", 0, 0, 0], ["Np", "1e", 0.5, 0.5, 0], ["Np", "2i", 0.0011, 0.2486, 0.7497], ["Np", "2i", 0.4949, 0.7508, 0.7506], ["Cm", "1f", 0.5, 0, 0.5], ["Cm", "1g", 0, 0.5, 0.5], ["O", "2i", 0.002, 0.8033, 0.4291], ["O", "2i", 0.0077, 0.3074, 0.943], ["O", "2i", 0.0158, 0.0671, 0.1872], ["O", "2i", 0.0173, 0.5742, 0.7021], ["O", "2i", 0.4866, 0.8158, 0.9319], ["O", "2i", 0.4878, 0.5573, 0.1843], ["O", "2i", 0.4888, 0.0614, 0.7007], ["O", "2i", 0.4887, 0.3095, 0.4212]], "relaxed_in": "r²SCAN+U (U = 1 eV on Np)", "starting_structure": "a guess, made by putting other elements into another crystal's structure, with its cell estimated from like compounds, by learned potentials and a fit to DFT's volumes"}, "values": {"filled_shells": {"Np 6d": {"electrons_per_atom": 1.4, "centre_eV": -4.56, "lower_mark_eV": -5.6, "upper_mark_eV": -2.8}, "Np 5f": {"electrons_per_atom": 3.7, "centre_eV": -1.56, "lower_mark_eV": -3.8, "upper_mark_eV": -0.4}, "Cm 6d": {"electrons_per_atom": 1.1, "centre_eV": -3.87, "lower_mark_eV": -5.1, "upper_mark_eV": -2.3}, "Cm 5f": {"electrons_per_atom": 7.1, "centre_eV": -1.36, "lower_mark_eV": -2.9, "upper_mark_eV": -0.6}, "O 2p": {"electrons_per_atom": 4.7, "centre_eV": -3.5, "lower_mark_eV": -5.2, "upper_mark_eV": -1.9}}, "shares_within_0.3_eV_of_the_valence_band_top_percent": {"Np 5f": 39, "Cm 5f": 30, "O 2p": 29, "Np 6d": 1, "the rest": 2}, "shares_within_0.3_eV_of_the_conduction_band_bottom_percent": {"Np 5f": 80, "O 2p": 15, "Np 6d": 1, "Cm 5f": 1, "Cm 6d": 1, "the rest": 2}, "shares_of_the_highest_filled_state_percent": {"Np 5f": 35, "O 2p": 32, "Cm 5f": 30, "Np 6d": 1, "the rest": 2}, "shares_of_the_lowest_empty_state_percent": {"Np 5f": 75, "O 2p": 18, "Np 6d": 2, "Cm 6d": 2, "the rest": 3}, "other_spins_edge_below_the_valence_band_top_eV": 1.73, "other_spins_edge_above_the_conduction_band_bottom_eV": 1.11, "top_and_bottom_have_opposite_spins": false}, "ground_state": {"method": "r²SCAN+U", "program": "dft", "energy_above_hull_meV_per_atom": 15, "magnetic_order": "ferromagnetic"}, "notes_on_the_results": {"notes": ["The remaining notes are on the crystal's structure and ground state.", "The crystal's relaxation began in space group R-3m with 12 atoms in the primitive cell, and didn't keep that symmetry.", "The electrons with a U may settle in several states, and this is the lowest that a search found in this cell."]}, "run_times": {"this_property": ["r²SCAN+U single point with density of states (24 atoms, 120 k-points, 630-point k-mesh for the density of states, spin-polarised): 5.0 min on 16 vCPUs (AMD EPYC)."]}}